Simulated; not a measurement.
{"formula": "TlF3", "space_group": "Pnma", "property": "surface energy and band edges", "of": {"face": "(0 3 1)", "termination": "0.5 F (out of 2 F), with half a plane of F at 0.38 Å, 0.5 F (out of 2 F) at 0.54 Å, half a plane of Tl at 0.90 Å, half a plane of Tl at 1.79 Å, 1.5 F (out of 2 F) at 2.12 Å, half a plane of F at 2.31 Å, F at 2.49 Å, 1.5 F (out of 2 F) at 2.66 Å and Tl at 3.01 Å beneath it as cut"}, "method": {"name": "r²SCAN on a slab, with HSE06 for the band edges that are marked so", "program": "our DFT code", "known_error": "In our tests on ten faces, ionisation energies were on average 0.4 eV off in HSE06 and 0.8 in r²SCAN, and up to 1.1 and 1.7 too low (MgO), and seven faces' affinities 0.3 and 0.4 eV off on average, and up to 0.9 and 1.2; the surface energy is untested."}, "notes": ["The band edges are the crystal's own, and leave out the face's states in the gap.", "The cut isn't flat, but goes round some atoms.", "The cut breaks 16.8 Tl–F (2.20 to 2.44 Å) bonds per nm², for the two new faces together.", "The slab is bare and stoichiometric. A learned potential (PET-OMat) chose its cut and starting positions, from which r²SCAN relaxed it, with its middle held. A reconstruction may have been missed.", "The remaining notes are on the crystal's structure and ground state.", "The gap of a halide in r²SCAN is typically 25 to 35% too narrow, by our tests."], "caution": "Some of these results are doubtful; see the notes after them.", "values": {"surface_energy_J_per_m2": 0.49, "ionisation_energy_eV": 10.45, "electron_affinity_eV": 8.47, "ionisation_energy_hse06_eV": 11.64, "electron_affinity_hse06_eV": 8.33, "gap_at_face_eV": 1.33, "filled_surface_states_above_valence_top_eV": 0.65, "tensile_surface_stress_averaged_over_directions_N_per_m": 0.3, "outer_atoms_move_out_from_slab_middle_A": {"F": -0.09}}, "structure": {"cell": {"a": 5.908, "b": 7.023, "c": 4.828}, "sites": [["Tl", "4c", 0.1296, 0.25, 0.04], ["F", "4c", 0.464, 0.25, 0.8682], ["F", "8d", 0.1627, 0.5675, 0.8405]], "relaxed_in": "r²SCAN", "starting_structure": "a measured one from the Crystallography Open Database", "slab": {"atoms": 128, "thickness_A": 16.9, "surface_cell": {"a": 5.91, "b": 16.1, "gamma": 90.0}}}, "ground_state": {"method": "r²SCAN", "program": "our DFT code", "energy_above_hull_meV_per_atom": 0, "magnetic_order": "none"}, "notes_on_the_results": {"notes": ["Relaxing moves F atoms by up to 1.2 Å, so the values are of a face that has rearranged, and may no longer end as it was cut.", "The values leave out spin–orbit coupling, which takes the crystal's gap from 1.98 to 2.00 eV, and can move both band edges.", "Another cut of this face gives 0.54 J/m².", "The remaining notes are on the crystal's structure and ground state.", "Only estimates put some other structures of this formula higher, so one may still be lower. They rest partly on a stored DFT result in VASP's r²SCAN, shifted by a fit to the scale of our DFT code's r²SCAN, and partly on a structure that a learned potential relaxed, and DFT didn't."]}, "run_times": {"this_property": ["The learned potential PET-OMat, first guess at the structure, which DFT may not use (16 atoms): 7 s on 4 vCPUs (AMD EPYC).", "The learned potential PET-OMat, screening and relaxations of candidate slabs, 3 runs (at most 128 atoms): from 1.8 min (1 face) to 9.5 min (14 faces) on 16 vCPUs (AMD EPYC), summing to 14 min.", "Our DFT code, r²SCAN relaxation in a fixed cell, 8 runs (cell with vacuum): from 15 s (32 atoms, 12 k-points, 5 steps) to 73 s (128 atoms, 3 k-points, 7 steps) on 16 vCPUs (Intel Xeon), summing to 4.9 min.", "Our DFT code, r²SCAN single point, 9 runs (cell with vacuum): from 10 s (32 atoms, 20 k-points) to 2.2 min (128 atoms, 8 k-points) on 16 vCPUs (Intel Xeon), summing to 6.6 min.", "Our DFT code, r²SCAN single point, 6 runs: from 7 s (16 atoms, 75 k-points) to 32 s (32 atoms, 6 k-points, cell with vacuum) on 4 vCPUs (Intel Xeon), summing to 2.0 min.", "Our DFT code, r²SCAN single point with band energies, 4 runs (cell with vacuum): from 30 s (48 atoms, 15 k-points, bands at 22 k-points) to 3.9 min (128 atoms, 8 k-points, bands at 22 k-points) on 16 vCPUs, summing to 8.2 min.", "Our DFT code, r²SCAN single point with band energies, 2 runs (16 atoms, 54 k-points, bands at 1 k-point): 12 s each on 4 vCPUs (Intel Xeon).", "Our DFT code, HSE06 single point with band energies (16 atoms, 54 k-points, bands at 1 k-point): 17 s on 16 vCPUs (Intel Xeon).", "Our DFT code, HSE06 single point, 4 runs (cell with vacuum): from 32 s (32 atoms, 9 k-points) to 3.3 min (80 atoms, 3 k-points) on 16 vCPUs (Intel Xeon), summing to 8.0 min.", "Together these used 11 vCPU-hours.", "These runs were for 4 cuts of its faces together."]}}